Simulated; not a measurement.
{"title": "Co-reactant's ligand exchange, on hydroxylated monoclinic HfO₂(-111), with 2.3 terminal OH and 2.3 bridging OH per nm²: first HfCp(NMe₂)₃ binds at O–H and loses NMe₂ as HNMe₂; and in this step H₂O replaces the grafted group's NMe₂ with OH, releasing HNMe₂", "sort": "co-reactant's ligand exchange", "process": "Steps of this sort occur in a co-reactant's half-cycle of atomic layer deposition. These molecules and this surface are one of many combinations that were calculated for comparison, and need not be a working process.", "equation": "O–Hf(C₅H₅)(NMe₂)₂* + H₂O → O–Hf(C₅H₅)(NMe₂)(OH)* + HNMe₂", "notation": "A star marks what is bound to the surface. The atoms before a grafted atom count the surface's hydrogens that its ligands have taken, and it may be bonded to more. Cp is cyclopentadienyl and NMe₂ is dimethylamido.", "surface": "hydroxylated monoclinic HfO₂(-111), with 2.3 terminal OH and 2.3 bridging OH per nm², carrying the product of O–H* + HfCp(NMe₂)₃ → O–Hf(C₅H₅)(NMe₂)₂* + HNMe₂. Its Hf atom is bonded to two O of the face's own", "molecules": ["HfCp(NMe₂)₃, (cyclopentadienyl)tris(dimethylamido)hafnium", "H₂O, water", "HNMe₂, dimethylamine"], "series": [{"series": "on several surfaces: first HfCp(NMe₂)₃ binds at X–H and loses NMe₂ as HNMe₂; and in this step H₂O replaces the grafted group's NMe₂ with OH, releasing HNMe₂", "what_changes": "the surface", "here": "hydroxylated monoclinic HfO₂(-111), with 2.3 terminal OH and 2.3 bridging OH per nm²"}, {"series": "on hydroxylated monoclinic HfO₂(-111), with 2.3 terminal OH and 2.3 bridging OH per nm²: first M(C₅H₅)(NMe₂)₃ binds at O–H and loses NMe₂ as HNMe₂; and in this step H₂O replaces the grafted group's NMe₂ with OH, releasing HNMe₂", "what_changes": "the central atom M", "here": "Hf"}, {"series": "on hydroxylated monoclinic HfO₂(-111), with 2.3 terminal OH and 2.3 bridging OH per nm²: first a precursor of Hf binds at O–H and loses NMe₂ as HNMe₂; and in this step H₂O replaces the grafted group's NMe₂ with OH, releasing HNMe₂", "what_changes": "the rest of the precursor", "here": "HfCp(NMe₂)₃"}, {"series": "on hydroxylated monoclinic HfO₂(-111), with 2.3 terminal OH and 2.3 bridging OH per nm²: H₂O replaces one NMe₂ of grafted HfCp(NMe₂)₃", "what_changes": "the number of ligands lost to the surface before", "here": 1}], "method": {"slab": "The slab was cut from the bulk crystal, with 3 trilayers, of which the lowest is held. Water was split on it, at places that were sought with the learned potential PET-MAD and ranked in r²SCAN+rVV10. Its back has the same ending, which is held too. The cell has r²SCAN+rVV10's own lattice constants. A terminal OH can lean over to bridge two Hf at almost no change of energy, so an adsorbate can move it. On the like face of ZrO₂ every OH is bridging. For this record DFT relaxed all but the 45 held atoms of the slab's 154 (Hf₃₇C₉H₂₈N₂O₇₈), in a periodic cell of 11.87 by 12.09 Å at 114° (1.31 nm²) that is 27.5 Å high.", "dft": "Plane-wave PAW DFT in our DFT code, with a cutoff of 540 eV (around which the plane waves fade out), the Γ point alone, Gaussian smearing of 0.01 eV and a dipole correction. Each gas is one molecule in a box, at the same cutoff. Structures were converged on r²SCAN+rVV10's own forces, to 0.03 eV/Å unless a doubt says otherwise, by our optimiser, in which a learned potential only chooses the next point. Each energy is then a single point with a search for lower electronic states, magnetic ones included. The values in HSE06-D3(BJ), rev-vdW-DF2, RPBE and ωB97M-V are such single points on r²SCAN+rVV10's structures, and not those methods' own minima or saddles. RPBE has no dispersion term, so can put a state that dispersion binds, as it does a large adsorbed molecule, far too high.", "search": "Paths were searched with the potential PET-MAD (PET-MAD-S 1.6, learned from r²SCAN without spin), with D3(BJ) added. From 6 choices of reacting atoms it relaxed 196 poses with the bonds half made, tried to climb from 32 of them to saddles, and drove the bonds from 20 other starts, and found 15 paths, repeats included. The choices were of these sorts: at the grafted Hf, with the molecule's hydrogen going straight to the NMe₂; at the grafted Hf, with the molecule's proton passed on by an OH bonded to one Hf; at the grafted Hf, with the molecule's proton passed on by an OH bonded to two Hf. A second learned potential made 157 further searches for saddles and relaxed 200 poses of the adsorbed gas. 9 of the lowest paths were then tried in DFT. The record gives one that runs downhill from the gas if there is one, and otherwise the lowest, preferring those without side reactions. Each saddle has a negative curvature in DFT, and was followed down on both sides. A lower path, or another reaction altogether, may exist. Any barrier between the gas and the path's start wasn't searched for in DFT.", "zero_point_terms": "They are harmonic, from the vibrations of 14 atoms at and around the reacting bonds, with all the others held. Each is for r²SCAN+rVV10's own states, and needn't suit a method whose value is between others.", "warnings": "The optimiser's points go through the program's interface for dynamics, which can warn of a trajectory's energy whenever the search jumps to an unrelated structure. A real change of electronic state at a given structure shows against its single point, and is then listed as a doubt."}, "known_errors": ["This sort of step missed our check against measurements. Against 4 measured apparent activation energies, of silanes with silica's OH and of water with Al–CH₃, with zero-point terms added, r²SCAN+rVV10 was off by 0.27 eV on average (31% of their mean size), and too low in 2. On the same structures the error was 0.26 eV (30%) in HSE06-D3(BJ), 0.28 eV (33%) in rev-vdW-DF2, 0.48 eV (56%) in RPBE. Of 5 differences over 0.3 eV between those cases, r²SCAN+rVV10 had the right sign in 3, and was off by 0.45 eV (55%) on average. One reference was measured in supercritical CO₂, and one is our slope through two measured rates. No barrier of a metal precursor, or on a nitride, was checked. As a rough test of energies, one molecule's ligand exchanges in r²SCAN+rVV10 released this share of a whole cycle's measured heat, which includes the film's condensation: 72% for Al₂O₃.", "In 97 random steps of this kind, searched with one potential, a second search with twice the tries found a path more than 0.1 eV lower, or one with no barrier, in 16, where barriers averaged 0.9 eV. Three slower ones hadn't ended, and neither search can find a mechanism that wasn't among its routes.", "On our structures, mostly of non-metals, VASP's single points repeated 133 of r²SCAN+rVV10's barriers to 0.008 eV on average (1% of their mean size), and 159 reaction energies to 0.012 eV (1%). A finer k-mesh moved such values by under 0.01 eV on average (under 1%), and by 0.17 eV at most.", "Energies are electronic ones, extrapolated to no smearing, with no zero-point, thermal or entropy terms and no spin–orbit coupling. They hold for this slab and coverage, and the slab's size wasn't varied for this case."], "doubts": ["Some of these results are doubtful; see the notes after them."], "reacting_bonds": {"site_and_mechanism": "at the grafted Hf, with the molecule's hydrogen going straight to the NMe₂", "bonds_to_form": ["H156–N147", "Hf126–O155"], "bonds_to_break": ["O155–H156"], "bonds_free_to_break_or_stay": ["Hf107–N147", "Hf126–N147"]}, "outcome": "Two saddles were found on the path.", "values": [{"quantity": "barrier", "definition": "The energy of saddle 1 less that of the adsorbed complex. It's the path's largest rise from a minimum to a later saddle. The path itself starts 0.17 eV above the latter, and no barrier between those two was calculated.", "eV": {"r²SCAN+rVV10": 1.65, "HSE06-D3(BJ)": 1.67, "rev-vdW-DF2": 1.55, "RPBE": 1.28, "ωB97M-V": 1.74}, "agreement": "The slab's 4 methods with dispersion span 0.19 eV, or 12% of r²SCAN+rVV10's value.", "zero_point_term_to_add_eV": {"r²SCAN+rVV10": -0.07}}, {"quantity": "saddle's energy from the gas", "definition": "The energy of saddle 1 less that of the reactants apart. It's negative where the saddle lies below the gas's level.", "eV": {"r²SCAN+rVV10": 0.3, "HSE06-D3(BJ)": 0.42, "rev-vdW-DF2": 0.38, "RPBE": 0.69, "ωB97M-V": 0.4}, "agreement": "The slab's 4 methods with dispersion agree on the sign, and span 0.12 eV, or 40% of r²SCAN+rVV10's value. RPBE, without dispersion, has the same sign as r²SCAN+rVV10.", "zero_point_term_to_add_eV": {"r²SCAN+rVV10": 0.06}}, {"quantity": "reverse barrier", "definition": "The energy of saddle 1 less that of the path's end. It's the largest such rise on the way back from the path's end.", "eV": {"r²SCAN+rVV10": 2.1, "HSE06-D3(BJ)": 2.16, "rev-vdW-DF2": 2.01, "RPBE": 2.04, "ωB97M-V": 2.16}, "agreement": "The slab's 4 methods with dispersion span 0.15 eV, or 7% of r²SCAN+rVV10's value.", "zero_point_term_to_add_eV": {"r²SCAN+rVV10": -0.04}}, {"quantity": "adsorption energy", "definition": "The energy of the adsorbed complex less that of the reactants apart. It's negative where the gas binds, before it reacts. Only places near the reacting sites were searched.", "eV": {"r²SCAN+rVV10": -1.35, "HSE06-D3(BJ)": -1.25, "rev-vdW-DF2": -1.17, "RPBE": -0.6, "ωB97M-V": -1.34}, "agreement": "The slab's 4 methods with dispersion agree on the sign, and span 0.18 eV, or 13% of r²SCAN+rVV10's value. RPBE, without dispersion, has the same sign as r²SCAN+rVV10.", "zero_point_term_to_add_eV": {"r²SCAN+rVV10": 0.13}}, {"quantity": "reaction energy", "definition": "The energy of the products apart less that of the reactants apart. It's negative where the step releases energy. The surface after was relaxed from this path's end, and may not be in its lowest form.", "eV": {"r²SCAN+rVV10": -1.1, "HSE06-D3(BJ)": -1.02, "rev-vdW-DF2": -1.07, "RPBE": -1.77, "ωB97M-V": -1.02}, "agreement": "The slab's 4 methods with dispersion agree on the sign, and span 0.08 eV, or 7% of r²SCAN+rVV10's value. RPBE, without dispersion, has the same sign as r²SCAN+rVV10.", "zero_point_term_to_add_eV": {"r²SCAN+rVV10": 0.05}}, {"quantity": "reaction energy before anything leaves", "definition": "The energy of the path's end less that of the reactants apart.", "eV": {"r²SCAN+rVV10": -1.8, "HSE06-D3(BJ)": -1.74, "rev-vdW-DF2": -1.63, "RPBE": -1.35, "ωB97M-V": -1.77}, "agreement": "The slab's 4 methods with dispersion agree on the sign, and span 0.17 eV, or 9% of r²SCAN+rVV10's value. RPBE, without dispersion, has the same sign as r²SCAN+rVV10.", "zero_point_term_to_add_eV": {"r²SCAN+rVV10": 0.1}}, {"quantity": "desorption energy of what leaves", "definition": "The energy of the products apart less that of the path's end. It includes the surface's relaxation afterwards, and no barrier to it was searched for.", "eV": {"r²SCAN+rVV10": 0.7, "HSE06-D3(BJ)": 0.72, "rev-vdW-DF2": 0.56, "RPBE": -0.42, "ωB97M-V": 0.75}, "agreement": "The slab's 4 methods with dispersion agree on the sign, and span 0.19 eV, or 27% of r²SCAN+rVV10's value. RPBE, without dispersion, has the opposite sign to r²SCAN+rVV10.", "zero_point_term_to_add_eV": {"r²SCAN+rVV10": -0.05}}], "rate_constants": {"about": "log₁₀ of rates in s⁻¹ over one saddle at one site, by harmonic transition-state theory. Each takes its method's energies, and r²SCAN+rVV10's quantum vibrations of the atoms that the zero-point terms cover, with those under 50 cm⁻¹ raised to that. The spread is that of the methods with dispersion. It isn't the whole error, since tunnelling, other paths, anharmonic motion and the other atoms' entropy are left out. None is given where a barrier is too low for the theory, or from a molecule that the method binds by under 3kT. They haven't been checked against measurements, and aren't rates of growth or etching.", "tables": [{"of": "From the gas over saddle 1. It's for a free site and an ideal gas at 1 Torr, and holds while adsorbed molecules mostly desorb again. None is given where they would mostly fill the site.", "rates": [{"celsius": 300, "log10_per_second": {"r²SCAN+rVV10": -0.8, "HSE06-D3(BJ)": -1.9, "rev-vdW-DF2": -1.5, "RPBE": -4.2, "ωB97M-V": -1.7}, "spread_in_decades": 1.1}, {"celsius": 400, "log10_per_second": {"r²SCAN+rVV10": -0.4, "HSE06-D3(BJ)": -1.3, "rev-vdW-DF2": -0.9, "RPBE": -3.2, "ωB97M-V": -1.1}, "spread_in_decades": 0.9}]}, {"of": "From the adsorbed complex over saddle 1. The molecule can desorb instead, so this doesn't rank gases by how readily they react.", "rates": [{"celsius": 100, "log10_per_second": {"r²SCAN+rVV10": -8.4, "HSE06-D3(BJ)": -8.6, "rev-vdW-DF2": -7.0, "RPBE": -3.4, "ωB97M-V": -9.5}, "spread_in_decades": 2.5}, {"celsius": 200, "log10_per_second": {"r²SCAN+rVV10": -3.8, "HSE06-D3(BJ)": -4.0, "rev-vdW-DF2": -2.7, "RPBE": 0.2, "ωB97M-V": -4.6}, "spread_in_decades": 1.9}, {"celsius": 300, "log10_per_second": {"r²SCAN+rVV10": -0.8, "HSE06-D3(BJ)": -0.9, "rev-vdW-DF2": 0.1, "RPBE": 2.5, "ωB97M-V": -1.5}, "spread_in_decades": 1.6}, {"celsius": 400, "log10_per_second": {"r²SCAN+rVV10": 1.4, "HSE06-D3(BJ)": 1.2, "rev-vdW-DF2": 2.1, "RPBE": 4.1, "ωB97M-V": 0.7}, "spread_in_decades": 1.4}]}, {"of": "Backwards from the path's end over saddle 1. The molecule can desorb instead, so this doesn't rank gases by how readily they react.", "rates": [{"celsius": 100, "log10_per_second": {"r²SCAN+rVV10": -15.8, "HSE06-D3(BJ)": -16.6, "rev-vdW-DF2": -14.5, "RPBE": null, "ωB97M-V": -16.6}, "spread_in_decades": 2.1}, {"celsius": 200, "log10_per_second": {"r²SCAN+rVV10": -9.9, "HSE06-D3(BJ)": -10.5, "rev-vdW-DF2": -8.8, "RPBE": null, "ωB97M-V": -10.5}, "spread_in_decades": 1.7}, {"celsius": 300, "log10_per_second": {"r²SCAN+rVV10": -6.0, "HSE06-D3(BJ)": -6.6, "rev-vdW-DF2": -5.2, "RPBE": null, "ωB97M-V": -6.6}, "spread_in_decades": 1.4}, {"celsius": 400, "log10_per_second": {"r²SCAN+rVV10": -3.3, "HSE06-D3(BJ)": -3.8, "rev-vdW-DF2": -2.6, "RPBE": null, "ωB97M-V": -3.8}, "spread_in_decades": 1.2}]}]}, "notes": ["A separate search over sites and conformers found no product of this equation alone that lies more than 0.05 eV below this path's.", "The first path began above the adsorbed complex, and had its top at +0.73 eV from the reactants apart in r²SCAN+rVV10. So the potential also drove the step's bonds from that complex, and DFT tried the lowest of those paths. This record gives the second path. The first's last energy is -1.10 eV."], "states": {"about": "All of these are r²SCAN+rVV10's, unless a key names another method. An atom's number is its place in the cell, and a bonded neighbour is any atom within about 1.3 times the sum of the covalent radii, which at a saddle can be a mere contact. Energies count from the surface before the step, with any arriving gas far away. An imaginary wavenumber is from DFT's curvature along a direction that the optimiser's model gave, so its size is a lower limit. Stiff vibrations are the harmonic ones above 1300 cm⁻¹, of the atoms around the reacting bonds alone. A slab's gap and edges are those of the whole thin slab at its k-points, surface states and underside included, so they aren't the material's own. Where a molecule has no bound empty level, its LUMO is a state of its box. The dipole is the whole cell's, and is positive where its positive end is on top.", "in_order": [{"state": "the surface before the step", "is": "a minimum", "lengths_Å": {"Hf107–N147": 2.44, "Hf126–N147": 2.24}, "bonded_neighbours_Å": {"Hf107": "O96 2.05, O83 2.12, O85 2.15, O116 2.16, O114 2.18, O109 2.22, N147 2.44", "Hf126": "O121 1.94, O109 2.20, N138 2.21, N147 2.24, C131 2.56, C127 2.57, C130 2.58, C129 2.59, C128 2.61, C137 2.73", "N147": "C146 1.48, C148 1.48, Hf126 2.24, Hf107 2.44"}, "bader_charges_e": {"Hf107": 2.72, "Hf126": 2.44, "N147": -1.26}, "gap_eV": {"r²SCAN+rVV10": 4.08, "HSE06-D3(BJ)": 5.04}, "band_edges_from_the_vacuum_eV": {"r²SCAN+rVV10": {"highest_filled": -5.77, "lowest_empty": -1.7}, "HSE06-D3(BJ)": {"highest_filled": -6.34, "lowest_empty": -1.3}}, "dipole_e_Å": 0.38}, {"state": "the arriving gas", "is": "a molecule of H₂O", "lengths_Å": {"O155–H156": 0.96}, "stiff_vibrations_per_cm": [1642, 3811, 3913], "bonded_neighbours_Å": {"O155": "H156 0.96, H157 0.96", "H156": "O155 0.96"}, "bader_charges_e": {"O155": -1.13, "H156": 0.57}, "homo_lumo_gap_eV": {"r²SCAN+rVV10": 7.22, "HSE06-D3(BJ)": 7.97}}, {"state": "the adsorbed complex", "is": "a minimum off the path, the lowest that was found with the gas whole, which may lie at another site", "energy_eV": -1.35, "lengths_Å": {"O155–H156": 1.01, "O155–Hf102": 2.32, "H156–O122": 1.66}, "bonded_neighbours_Å": {"Hf102": "O81 2.03, O114 2.08, O104 2.11, O96 2.15, O110 2.16, O90 2.25, O155 2.32", "O122": "H124 0.96, Hf98 2.09", "O155": "H157 0.97, H156 1.01, Hf102 2.32", "H156": "O155 1.01"}, "bader_charges_e": {"Hf102": 2.73, "O122": -1.27, "O155": -1.25, "H156": 0.65, "sum over the atoms from the gas": 0.0}, "gap_eV": {"r²SCAN+rVV10": 4.12, "HSE06-D3(BJ)": 5.06}, "dipole_e_Å": 0.45, "other_bonds_since_the_reactants": "Hf102–O155 formed"}, {"state": "the path's start", "is": "a minimum", "energy_eV": -1.18, "lengths_Å": {"H156–N147": 3.01, "Hf126–O155": 6.01, "O155–H156": 0.96, "Hf107–N147": 2.49, "Hf126–N147": 2.24}, "other_bonds_since_the_reactants": "Hf102–O155 formed"}, {"state": "saddle 1", "is": "a saddle", "energy_eV": 0.3, "lengths_Å": {"H156–N147": 2.04, "Hf126–O155": 4.59, "O155–H156": 0.96, "Hf107–N147": 3.37, "Hf126–N147": 2.13}, "angles_deg": {"O155–H156–N147": 139, "Hf107–N147–H156": 58, "Hf126–N147–H156": 147, "H156–O155–Hf126": 46, "N147–Hf126–O155": 26}, "imaginary_wavenumber_per_cm": 92, "bonded_neighbours_Å": {"Hf107": "O96 2.03, O83 2.09, O116 2.16, O114 2.18, O85 2.19, O109 2.27, O155 2.43", "Hf126": "O121 1.94, O109 2.33, N147 2.13, N138 2.24, C130 2.56, C129 2.58, C131 2.60, C127 2.61, C128 2.63, C137 2.74", "N147": "C146 1.46, C148 1.47, Hf126 2.13", "O155": "H156 0.96, H157 1.00, Hf107 2.43", "H156": "O155 0.96"}, "bader_charges_e": {"Hf107": 2.75, "Hf126": 2.44, "N147": -1.24, "O155": -1.27, "H156": 0.6}, "gap_eV": {"r²SCAN+rVV10": 3.52, "HSE06-D3(BJ)": 4.45}, "dipole_e_Å": 0.43}, {"state": "intermediate 1", "is": "a minimum", "energy_eV": -0.09, "lengths_Å": {"H156–N147": 1.08, "Hf126–O155": 3.89, "O155–H156": 1.46, "Hf107–N147": 3.75, "Hf126–N147": 2.27}, "other_bonds_since_the_reactants": "Hf107–O155 formed, and Hf100–O109 parted"}, {"state": "saddle 2", "is": "a saddle", "energy_eV": 0.07, "lengths_Å": {"H156–N147": 1.03, "Hf126–O155": 3.19, "O155–H156": 1.76, "Hf107–N147": 3.9, "Hf126–N147": 2.41}, "angles_deg": {"O155–H156–N147": 131, "Hf107–N147–H156": 25, "Hf126–N147–H156": 98, "H156–O155–Hf126": 59, "N147–Hf126–O155": 52}, "imaginary_wavenumber_per_cm": 60, "bonded_neighbours_Å": {"Hf107": "O96 2.03, O155 2.06, O83 2.14, O116 2.20, O85 2.21, O109 2.22, O114 2.24", "Hf126": "O121 1.90, O109 2.21, N138 2.29, N147 2.41, C129 2.52, C130 2.56, C128 2.62, C131 2.63, C127 2.68, C137 2.80", "N147": "H156 1.03, C148 1.48, C146 1.48, Hf126 2.41", "O155": "H157 0.96, Hf107 2.06", "H156": "N147 1.03"}, "bader_charges_e": {"Hf107": 2.75, "Hf126": 2.46, "N147": -1.15, "O155": -1.27, "H156": 0.45}, "gap_eV": {"r²SCAN+rVV10": 3.96, "HSE06-D3(BJ)": 4.92}, "dipole_e_Å": 0.64, "other_bonds_since_the_reactants": "Hf107–O155 formed"}, {"state": "the path's end", "is": "a minimum", "energy_eV": -1.8, "lengths_Å": {"H156–N147": 1.02, "Hf126–O155": 2.1, "O155–H156": 4.03, "Hf107–N147": 5.82, "Hf126–N147": 4.54}, "bonded_neighbours_Å": {"Hf107": "O96 2.02, O83 2.09, O85 2.14, O155 2.16, O116 2.17, O114 2.23, O109 2.25", "Hf126": "O121 1.94, O155 2.10, O109 2.18, N138 2.19, C127 2.52, C131 2.55, C128 2.55, C129 2.55, C130 2.57, C137 2.76", "N147": "H156 1.02, C148 1.44, C146 1.45", "O155": "H157 0.96, Hf126 2.10, Hf107 2.16", "H156": "N147 1.02"}, "bader_charges_e": {"Hf107": 2.75, "Hf126": 2.48, "N147": -1.06, "O155": -1.29, "H156": 0.41}, "gap_eV": {"r²SCAN+rVV10": 3.75, "HSE06-D3(BJ)": 4.85}, "dipole_e_Å": 0.39, "other_bonds_since_the_reactants": "Hf107–O155 formed"}, {"state": "the surface after the step", "is": "a minimum", "lengths_Å": {"Hf126–O155": 2.1}, "stiff_vibrations_per_cm": [3857], "bonded_neighbours_Å": {"Hf107": "O96 2.02, O83 2.08, O85 2.13, O155 2.16, O116 2.17, O114 2.23, O109 2.25", "Hf126": "O121 1.93, O155 2.10, O109 2.17, N138 2.19, C127 2.54, C131 2.55, C129 2.55, C128 2.56, C130 2.57, C137 2.76", "O155": "H157 0.96, Hf126 2.10, Hf107 2.16"}, "bader_charges_e": {"Hf107": 2.75, "Hf126": 2.48, "O155": -1.29}, "gap_eV": {"r²SCAN+rVV10": 4.19, "HSE06-D3(BJ)": 5.17}, "band_edges_from_the_vacuum_eV": {"r²SCAN+rVV10": {"highest_filled": -5.83, "lowest_empty": -1.64}, "HSE06-D3(BJ)": {"highest_filled": -6.43, "lowest_empty": -1.25}}, "dipole_e_Å": 0.4, "other_bonds_since_the_reactants": "Hf107–O155 formed"}, {"state": "the leaving gas", "is": "a molecule of C₂H₇N", "lengths_Å": {"H156–N147": 1.01}, "bonded_neighbours_Å": {"N147": "H156 1.01, C148 1.45, C146 1.45", "H156": "N147 1.01"}, "bader_charges_e": {"N147": -1.03, "H156": 0.34}, "homo_lumo_gap_eV": {"r²SCAN+rVV10": 5.15, "HSE06-D3(BJ)": 5.61}}]}, "structures": {"about": "Positions in Å of the reacting groups and the atoms that hold them, with the vacuum along +z. The slab is periodic in its plane, so two bonded atoms may be printed a cell apart. The minima and saddles are r²SCAN+rVV10's.", "the path's start": "O83 0.33 9.87 13.66; O85 -2.39 10.84 13.98; O96 0.66 12.43 14.83; Hf102 -0.46 14.29 14.87; Hf107 -0.63 10.90 15.22; O109 -1.54 8.91 15.61; O114 -1.71 12.74 15.50; O116 1.19 10.09 16.10; Hf126 -2.19 8.70 17.69; C146 -0.13 11.03 18.49; N147 -1.29 10.76 17.62; C148 -2.34 11.73 17.99; H149 -0.45 11.25 19.51; H150 0.55 10.18 18.52; H151 0.46 11.88 18.14; H152 -2.07 12.76 17.73; H153 -2.54 11.70 19.07; H154 -3.28 11.53 17.46; O155 0.16 14.20 17.09; H156 -0.42 13.65 17.63; H157 1.05 13.73 17.11", "saddle 1": "O83 0.33 9.87 13.68; O85 -2.37 10.84 13.98; O96 0.67 12.42 14.66; Hf102 -0.46 14.26 14.79; Hf107 -0.57 10.93 15.24; O109 -1.59 8.96 15.72; O114 -1.74 12.76 15.48; O116 1.19 10.03 16.11; Hf126 -2.42 8.50 17.85; C146 -0.59 10.52 19.41; N147 -1.63 10.39 18.40; C148 -2.67 11.41 18.59; H149 -0.83 10.04 20.37; H150 0.35 10.09 19.05; H151 -0.39 11.57 19.66; H152 -2.29 12.42 18.40; H153 -3.09 11.40 19.61; H154 -3.50 11.26 17.89; O155 0.03 12.31 17.14; H156 -0.35 11.90 17.93; H157 1.03 12.37 17.24", "saddle 2": "O83 0.31 9.79 13.66; O85 -2.39 10.86 13.98; O96 0.64 12.45 14.77; Hf102 -0.47 14.27 14.78; Hf107 -0.59 10.90 15.26; O109 -1.73 9.08 15.83; O114 -1.73 12.80 15.53; O116 1.30 10.05 16.01; Hf126 -2.53 8.62 17.84; C146 -2.28 11.47 19.63; N147 -2.90 10.94 18.40; C148 -4.27 11.47 18.26; H149 -2.87 11.19 20.50; H150 -1.27 11.08 19.74; H151 -2.23 12.56 19.58; H152 -4.27 12.55 18.38; H153 -4.93 11.03 19.00; H154 -4.65 11.24 17.27; O155 -0.59 11.10 17.31; H156 -2.30 11.35 17.68; H157 0.19 11.55 17.64", "the path's end": "O83 0.34 9.86 13.63; O85 -2.39 10.88 13.98; O96 0.64 12.45 14.76; Hf102 -0.45 14.29 14.77; Hf107 -0.61 10.91 15.16; O109 -1.52 8.90 15.53; O114 -1.69 12.82 15.54; O116 1.18 10.09 16.06; Hf126 -2.08 8.84 17.64; C146 -6.19 12.86 18.85; N147 -5.51 11.77 18.18; C148 -6.38 10.66 17.87; H149 -6.57 12.52 19.82; H150 -5.49 13.68 19.02; H151 -7.05 13.26 18.27; H152 -7.29 10.96 17.31; H153 -6.75 10.19 18.79; H154 -5.82 9.89 17.33; O155 -1.30 10.74 17.19; H156 -5.09 12.13 17.33; H157 -1.52 11.54 17.67"}, "notes_on_the_results": {"doubts": ["At saddle 1 none of the step's own bonds is clearly forming or breaking: each is either well beyond a bond's length or little changed by the unstable mode, in which H156 moves most. So it's either a very loose saddle or that of another motion on the way, such as a group's turning. Values that rest on it are this path's, and a better path may lie lower.", "In the adsorbed complex, from which the barrier counts, the gas is bonded to Hf102 and not to the reacting site. It binds there by 1.35 eV in r²SCAN+rVV10, so much of that value may be its release, and not the reaction's own barrier."]}, "run_times": ["search for the lowest product with the learned potential PET-MAD and D3(BJ), 2 runs (157 to 164 atoms): 683 to 758 s each on 16 vCPUs (AMD EPYC).", "first guesses at the step's saddles with the learned potential PET-MAD and D3(BJ), 2 runs (157 to 164 atoms): 799 to 849 s each on 16 vCPUs (AMD EPYC).", "relaxations with a learned potential, and not DFT, 3 runs (147 to 157 atoms): 48 to 66 s each on one shared H100.", "checks of the proposed structures with the learned potential PET-MAD and D3(BJ), 3 runs (157 to 164 atoms): 59 to 479 s each on 8 vCPUs (AMD EPYC, Intel Xeon).", "r²SCAN+rVV10 relaxation in our DFT code, with the learned potential PET-MAD choosing the steps, 16 runs (126 to 157 atoms): 44 to 202 s each on 16 vCPUs (AMD EPYC).", "r²SCAN+rVV10 single point in our DFT code, with a search for lower electronic states, 24 runs (126 to 157 atoms): 99 to 407 s each on 16 vCPUs (AMD EPYC, Intel Xeon).", "r²SCAN+rVV10 relaxation of a molecule in our DFT code, with the learned potential PET-MAD choosing the steps (38 atoms): 103 s on 16 vCPUs (AMD EPYC).", "r²SCAN+rVV10 single point of a molecule in our DFT code, with a search for lower electronic states (38 atoms): 48 s on 16 vCPUs (AMD EPYC).", "relaxations with the learned potential PET-MAD and D3(BJ), 2 runs (147 to 154 atoms): 77 to 203 s each on 16 vCPUs (AMD EPYC, Intel Xeon).", "search for the step's paths with the learned potential PET-MAD and D3(BJ) (157 atoms): 13,262 s on 16 vCPUs (AMD EPYC).", "searches for saddles and their ends with a learned potential, and not DFT, 3 runs (157 atoms): 42 to 844 s each on one shared H100.", "turning groups about their bonds, with no energies: 4 s on 4 vCPUs (AMD EPYC).", "r²SCAN+rVV10 relaxation of a molecule in our DFT code, with the learned potential PET-MAD choosing the steps, 4 runs (3 to 10 atoms): 12 to 24 s each on 8 vCPUs (AMD EPYC, AMD EPYC 9755).", "r²SCAN+rVV10 single point of a molecule in our DFT code, with a search for lower electronic states, 4 runs (3 to 10 atoms): 15 to 32 s each on 8 vCPUs (AMD EPYC).", "r²SCAN+rVV10 search for saddles and their ends in our DFT code, with the learned potential PET-MAD choosing the steps, 2 runs (157 atoms): 2,314 to 2,424 s each on 16 vCPUs (AMD EPYC).", "rev-vdW-DF2 single point of a molecule in our DFT code, with a search for lower electronic states, 2 runs (3 to 10 atoms): 11 to 17 s each on 8 vCPUs (AMD EPYC).", "RPBE single point of a molecule in our DFT code, with a search for lower electronic states, 2 runs (3 to 10 atoms): 6 to 11 s each on 8 vCPUs (AMD EPYC).", "HSE06-D3(BJ) single point of a molecule in our DFT code, with a search for lower electronic states, 2 runs (3 to 10 atoms): 12 to 21 s each on 8 vCPUs (AMD EPYC).", "ωB97M-V single point of a molecule in our DFT code, with a search for lower electronic states, 2 runs (3 to 10 atoms): 34 to 52 s each on 8 vCPUs (AMD EPYC).", "rev-vdW-DF2 single point in our DFT code, with a search for lower electronic states (154 atoms): 103 s on 16 vCPUs (AMD EPYC).", "RPBE single point in our DFT code, with a search for lower electronic states (154 atoms): 67 s on 16 vCPUs (AMD EPYC).", "HSE06-D3(BJ) single point in our DFT code, with a search for lower electronic states (154 atoms): 21 s on one H200.", "ωB97M-V single point in our DFT code, with a search for lower electronic states (154 atoms): 45 s on one H200.", "rev-vdW-DF2 single points on 4 structures in our DFT code, with a search for lower electronic states (157 atoms): 431 s on 16 vCPUs (AMD EPYC).", "RPBE single points on 4 structures in our DFT code, with a search for lower electronic states (157 atoms): 372 s on 16 vCPUs (AMD EPYC).", "HSE06-D3(BJ) single points on 4 structures in our DFT code, with a search for lower electronic states (157 atoms): 98 s on one H200.", "ωB97M-V single points on 4 structures in our DFT code, with a search for lower electronic states (157 atoms): 206 s on one H200.", "r²SCAN+rVV10 force constants by finite differences in our DFT code, 9 runs (147 to 157 atoms): 374 to 1,507 s each on 16 vCPUs (AMD EPYC).", "r²SCAN+rVV10 force constants by finite differences in our DFT code, 2 runs (3 to 10 atoms): 35 to 159 s each on 8 vCPUs (AMD EPYC).", "search for paths from the adsorbed complex with the learned potential PET-MAD and D3(BJ) (157 atoms): 5,628 s on 8 vCPUs (AMD EPYC).", "r²SCAN+rVV10 search for a saddle in our DFT code, with the learned potential PET-MAD choosing the steps (157 atoms): 262 s on 16 vCPUs (AMD EPYC).", "rev-vdW-DF2 single points on 5 structures in our DFT code, with a search for lower electronic states (157 atoms): 341 s on 16 vCPUs (AMD EPYC).", "RPBE single points on 5 structures in our DFT code, with a search for lower electronic states (157 atoms): 438 s on 16 vCPUs (Intel Xeon 6975P-C).", "HSE06-D3(BJ) single points on 5 structures in our DFT code, with a search for lower electronic states (157 atoms): 112 s on one H100.", "ωB97M-V single points on 5 structures in our DFT code, with a search for lower electronic states (157 atoms): 247 s on one H100."]}